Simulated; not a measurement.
{"formula": "Na5PuO6", "space_group": "C2/m", "property": "orbital make-up of the electronic states", "method": {"name": "r²SCAN, with Löwdin's projections of the states", "program": "our DFT code", "known_error": "In our tests on 61 crystals, our DFT code and VASP agreed within 0.05 eV on a centre and 1 point on a share nine times in ten, but another choice of orbitals often changes a share by 10 to 60% of itself, and typically moves a centre by 0.1 eV, or by 0.3 for an early metal's d and 0.7 for a metal's p."}, "notes": ["Our DFT code projects the states on free atoms' orbitals, made orthogonal by Löwdin's method, and our own script averages over energy, so counts and shares are approximate.", "A shell's centre is the mean energy of the middle 80% of its filled states, over all its element's atoms, and its marks are the means around their 10% and 90% points. Its count includes its share of the bonds, so a formally empty shell has one too.", "What a shell has below the lowest energy that is counted, as in the 2s bands of N, O and F, is left out, so its count can be short.", "Energies are from the valence-band top, and states are counted down to −12 eV. A shell may have gaps between its marks, so its centre is a mean and needn't be a level. Weight in a distant band can pull a mark far out, and the centre too.", "In reality the 5f states of Pu are much changed by spin–orbit coupling and by correlation, which are left out, so their figures are only a rough guide.", "The shares of the highest filled and the lowest empty state are means over any states that are degenerate with them. Those within 0.3 eV can differ, since a flatter band nearby can outweigh that state.", "The rest of the states lies in shells that aren't named, such as most elements' outer s, or in no orbital, as between the atoms. Most metals' empty p shells aren't projected on, so their neighbours' counts and shares take in part of that weight.", "The d shell of Pu is wide enough to take in part of the neighbours' states, so its weight in the filled states can be too high.", "The remaining notes are on the crystal's structure and ground state.", "A partly filled 5f shell has several states in r²SCAN, and a calculation can end in one that is up to 0.1 eV per atom above the lowest, with another gap and another ranking of the magnetic orders.", "r²SCAN puts the filled 5f levels of plutonium too high and the empty ones too low, so the real gap may be much wider than r²SCAN's, as it was by 1.5 to 2 eV in our tests of three dioxides.", "With spin–orbit coupling a gap in r²SCAN is usually too narrow, so it needn't be nearer the real one than the gap without.", "r²SCAN can choose the wrong magnetic order, or give one to a crystal that really has none."], "caution": "The crystal's structure or ground state is in some doubt; see the notes after the results.", "structure": {"cell": {"a": 5.769, "b": 9.918, "c": 5.698, "beta": 110.42}, "sites": [["Na", "2a", 0, 0, 0], ["Na", "4g", 0, 0.3249, 0], ["Na", "4h", 0, 0.1669, 0.5], ["Pu", "2d", 0, 0.5, 0.5], ["O", "4i", 0.2898, 0, 0.7108], ["O", "8j", 0.218, 0.3556, 0.7234]], "relaxed_in": "r²SCAN", "starting_structure": "a calculated one from the Open Quantum Materials Database"}, "values": {"filled_shells": {"Pu 6d": {"electrons_per_atom": 1.7, "centre_eV": -2.92, "lower_mark_eV": -3.3, "upper_mark_eV": -2.4}, "Pu 5f": {"electrons_per_atom": 4.7, "centre_eV": -1.44, "lower_mark_eV": -2.5, "upper_mark_eV": -0.3}, "O 2p": {"electrons_per_atom": 4.8, "centre_eV": -1.6, "lower_mark_eV": -3.0, "upper_mark_eV": -0.3}}, "shares_within_0.3_eV_of_the_valence_band_top_percent": {"O 2p": 69, "Pu 5f": 24, "the rest": 7}, "shares_within_0.3_eV_of_the_conduction_band_bottom_percent": {"Pu 5f": 76, "O 2p": 21, "the rest": 3}, "shares_of_the_highest_filled_state_percent": {"O 2p": 80, "Pu 5f": 11, "the rest": 9}, "shares_of_the_lowest_empty_state_percent": {"Pu 5f": 78, "O 2p": 17, "the rest": 5}, "other_spins_edge_below_the_valence_band_top_eV": 0.13, "other_spins_edge_above_the_conduction_band_bottom_eV": 0.16, "top_and_bottom_have_opposite_spins": true}, "ground_state": {"method": "r²SCAN", "program": "our DFT code", "energy_above_hull_meV_per_atom": 0, "magnetic_order": "ferromagnetic", "kind_of_order_is_decided_in_this_method": false}, "notes_on_the_results": {"notes": ["The remaining notes are on the crystal's structure and ground state.", "The ground state's moments on plutonium are the spins alone, without the orbital moments that spin–orbit coupling brings. The real moments on plutonium, and their order, may be quite different, or they may vanish.", "The magnetic order is undecided, since the lowest states are too close to rank with confidence.", "The gap depends on the order: in r²SCAN and on the same k-points, another state, with opposed spins and no net moment, has a gap that is 0.07 eV wider."]}, "run_times": {"this_property": ["Our DFT code, r²SCAN single point with density of states (12 atoms, 180 k-points, 1,584-point k-mesh for the density of states, spin-polarised): 45 s on 16 vCPUs (AMD EPYC)."]}}